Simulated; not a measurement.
{"material": "amorphous LaYO₃ on monolayer WS₂", "family": "amorphous insulators on monolayer channels", "design": {"channel": "WS2", "host": "Y", "guest": "La", "share": 0.5, "nitrogen": 0}, "what": "one cell of amorphous LaYO₃", "formula": "La19Y19O57", "method": "Quenched from the melt with the learned potential PET-MAD, which also gave the vibrations, and relaxed with its cell in r²SCAN (our DFT code). The gap with vibrations is from one snapshot, so its difference from the gap at rest is noisy. A gap is at Γ. It passes over one filled level for every 20 anions, and up to as many empty ones that are spread over fewer than ten atoms. The optical permittivity is from r²SCAN in VASP.", "check_against_measurements": {"summary": "This method failed its check, against 20 barriers for holes by photoemission on MoS₂ and WS₂ of one or more layers. A change of insulator was 1.31 eV off (root mean square), where 0.5 was allowed and predicting no change gives 1.28. The values were 1.0 eV off, and the worst, one each of TiO₂ and ZnO, 2.5 eV. Three changes of channel on silica were 0.95 eV off, against 0.57. Six conduction edges by internal photoemission were from 0.4 eV too low to 1.4 eV too high. These figures are from before hydrogen was tethered to the anions in the melt. The channel's gap, which the barrier for electrons subtracts, is unchecked, as are the density, the permittivity and the bonds.", "properties": {}}, "caveats": ["By our own rule, a cell is partly crystallised if its cations' strongest Bragg peak is over half a perfect crystal's. Glassy ones have 0.15 to 0.4 of it, and some lie between.", "The hybrid's gaps of these glasses can miss those of real films by about 2 eV either way. Silica's is 9.9 eV against a measured 8.9 (Afanas'ev and Stesmans, 2000)."], "quench_ps": 14.1, "partly_crystallised": false, "density_g_cm3": 5.525, "optical_permittivity_zz": 3.836, "gap_ev": {"r2scan": 3.87, "hse06": 4.868, "dielectric_dependent_pbe0": 5.695, "dielectric_dependent_pbe0_with_vibrations": 5.701}, "cations": {"La": {"anions_around": 6.263, "median_bond_angstrom": 2.457}, "Y": {"anions_around": 5.947, "median_bond_angstrom": 2.292}}, "largest_force_left_ev_angstrom": 0.039, "structure_from_learned_potential": {"lattice_angstrom": [[11.637, 0.0, 0.0], [0.0, 11.637, 0.0], [0.0, 0.0, 11.637]], "sites_fractional": [["Y", 0.6332, 0.5986, 0.7824], ["La", 0.146, 0.9821, 0.264], ["O", 0.3665, 0.6067, 0.1425], ["La", 0.4305, 0.4621, 0.017], ["O", 0.7965, 0.7355, 0.0779], ["O", 0.947, 0.9223, 0.2619], ["O", 0.9528, 0.3946, 0.5018], ["La", 0.6519, 0.6384, 0.1599], ["O", 0.0071, 0.0781, 0.0453], ["Y", 0.3493, 0.9673, 0.8238], ["O", 0.756, 0.9749, 0.8675], ["O", 0.936, 0.7193, 0.3923], ["La", 0.2164, 0.4948, 0.2688], ["O", 0.7769, 0.2179, 0.8031], ["O", 0.741, 0.943, 0.6064], ["O", 0.481, 0.8232, 0.4382], ["O", 0.4864, 0.9117, 0.9397], ["O", 0.5906, 0.3232, 0.0634], ["O", 0.4809, 0.0914, 0.4279], ["Y", 0.8962, 0.9158, 0.4439], ["La", 0.4178, 0.2388, 0.6914], ["O", 0.3752, 0.1363, 0.171], ["Y", 0.106, 0.0469, 0.6266], ["O", 0.1925, 0.5988, 0.6133], ["Y", 0.9991, 0.2753, 0.3525], ["O", 0.5575, 0.6603, 0.963], ["Y", 0.8944, 0.6224, 0.91], ["O", 0.17, 0.6897, 0.3021], ["O", 0.5369, 0.1882, 0.8569], ["Y", 0.638, 0.778, 0.5024], ["La", 0.803, 0.3163, 0.6148], ["Y", 0.6488, 0.0696, 0.7466], ["Y", 0.6668, 0.3258, 0.2503], ["Y", 0.6685, 0.8485, 0.9697], ["O", 0.8659, 0.2624, 0.2083], ["O", 0.2637, 0.1509, 0.5796], ["O", 0.7584, 0.7318, 0.818], ["La", 0.8336, 0.0628, 0.1816], ["O", 0.7051, 0.9166, 0.3767], ["O", 0.3018, 0.5947, 0.8887], ["O", 0.9792, 0.823, 0.6087], ["La", 0.5288, 0.9616, 0.2673], ["La", 0.5249, 0.1273, 0.0429], ["Y", 0.5295, 0.4934, 0.4482], ["O", 0.2337, 0.08, 0.9151], ["O", 0.368, 0.5778, 0.4014], ["O", 0.6385, 0.1962, 0.608], ["La", 0.9571, 0.1789, 0.862], ["O", 0.7694, 0.4903, 0.2161], ["O", 0.8726, 0.1162, 0.423], ["O", 0.012, 0.0042, 0.7862], ["O", 0.3196, 0.9155, 0.32], ["O", 0.6561, 0.6362, 0.3791], ["Y", 0.1488, 0.4689, 0.922], ["Y", 0.6802, 0.0959, 0.4564], ["Y", 0.9159, 0.4175, 0.1063], ["O", 0.018, 0.2208, 0.67], ["O", 0.2564, 0.3927, 0.0756], ["O", 0.9914, 0.7892, 0.884], ["O", 0.4683, 0.0233, 0.6869], ["O", 0.4861, 0.3742, 0.3025], ["La", 0.3548, 0.2339, 0.3592], ["Y", 0.6726, 0.3492, 0.8849], ["La", 0.144, 0.7245, 0.773], ["La", 0.3683, 0.5402, 0.693], ["Y", 0.3692, 0.7289, 0.3001], ["O", 0.4245, 0.3895, 0.5707], ["O", 0.5509, 0.6366, 0.6203], ["O", 0.1889, 0.354, 0.4146], ["O", 0.5049, 0.7892, 0.1704], ["O", 0.2533, 0.8297, 0.9045], ["O", 0.7034, 0.3876, 0.435], ["O", 0.6535, 0.1424, 0.2699], ["O", 0.6626, 0.9886, 0.099], ["La", 0.9931, 0.7312, 0.1826], ["La", 0.1879, 0.2031, 0.0694], ["La", 0.1143, 0.7372, 0.4877], ["Y", 0.3902, 0.7448, 0.0062], ["O", 0.5143, 0.4492, 0.8304], ["O", 0.2573, 0.3781, 0.7694], ["O", 0.2346, 0.9004, 0.6732], ["O", 0.0389, 0.3238, 0.9803], ["O", 0.0344, 0.5538, 0.8023], ["O", 0.789, 0.4738, 0.9713], ["La", 0.3615, 0.962, 0.5231], ["La", 0.1315, 0.3773, 0.605], ["O", 0.7407, 0.4574, 0.7317], ["La", 0.8478, 0.5333, 0.3941], ["O", 0.1394, 0.1836, 0.2632], ["Y", 0.8687, 0.8752, 0.7515], ["Y", 0.0957, 0.9365, 0.9556], ["O", 0.0103, 0.4538, 0.2706], ["O", 0.1292, 0.8509, 0.1169], ["O", 0.0227, 0.5708, 0.0471], ["O", 0.0975, 0.9545, 0.4588]]}, "structure_after_r2scan": {"lattice_angstrom": [[11.246, 0.046, 0.139], [0.046, 11.859, -0.602], [0.139, -0.602, 11.842]], "sites_fractional": [["Y", 0.6325, 0.5906, 0.7846], ["La", 0.1548, 0.9844, 0.2678], ["O", 0.3907, 0.6051, 0.1504], ["La", 0.4195, 0.4615, 0.0159], ["O", 0.7933, 0.7394, 0.062], ["O", 0.9599, 0.9289, 0.2479], ["O", 0.9506, 0.4119, 0.5169], ["La", 0.6531, 0.6379, 0.131], ["O", 0.0047, 0.0668, 0.0399], ["Y", 0.3689, 0.9558, 0.8123], ["O", 0.7553, 0.9709, 0.8516], ["O", 0.9322, 0.7395, 0.3736], ["La", 0.2366, 0.4979, 0.2832], ["O", 0.7649, 0.2105, 0.8082], ["O", 0.7659, 0.9043, 0.5949], ["O", 0.5211, 0.8392, 0.4168], ["O", 0.4798, 0.9092, 0.9501], ["O", 0.5782, 0.3192, 0.0466], ["O", 0.4764, 0.1101, 0.4162], ["Y", 0.8757, 0.9179, 0.4253], ["La", 0.425, 0.2579, 0.6977], ["O", 0.3601, 0.1177, 0.1651], ["Y", 0.1129, 0.0539, 0.6335], ["O", 0.2038, 0.5781, 0.6069], ["Y", 0.9937, 0.2953, 0.3538], ["O", 0.5506, 0.6637, 0.9496], ["Y", 0.8864, 0.6128, 0.9063], ["O", 0.1761, 0.6872, 0.2936], ["O", 0.4943, 0.1232, 0.8299], ["Y", 0.6123, 0.7811, 0.558], ["La", 0.8295, 0.3028, 0.6268], ["Y", 0.6547, 0.0519, 0.7265], ["Y", 0.6503, 0.3474, 0.2317], ["Y", 0.6681, 0.8485, 0.9585], ["O", 0.8535, 0.2764, 0.2025], ["O", 0.277, 0.1477, 0.6011], ["O", 0.7566, 0.7255, 0.8094], ["La", 0.8383, 0.0735, 0.1801], ["O", 0.7291, 0.9979, 0.3438], ["O", 0.2915, 0.5858, 0.9182], ["O", 0.9975, 0.7506, 0.6238], ["La", 0.5495, 0.9696, 0.2612], ["La", 0.5194, 0.1175, 0.034], ["Y", 0.5217, 0.4997, 0.4615], ["O", 0.2352, 0.064, 0.9171], ["O", 0.3751, 0.605, 0.4075], ["O", 0.6324, 0.1876, 0.6121], ["La", 0.9427, 0.1551, 0.8705], ["O", 0.7607, 0.5125, 0.2343], ["O", 0.8678, 0.1831, 0.4419], ["O", 0.0186, 0.9866, 0.7802], ["O", 0.2904, 0.8948, 0.3695], ["O", 0.6707, 0.6278, 0.4551], ["Y", 0.1396, 0.4555, 0.9262], ["Y", 0.6694, 0.1761, 0.4279], ["Y", 0.9122, 0.4291, 0.1201], ["O", 0.0084, 0.219, 0.6872], ["O", 0.2478, 0.387, 0.0803], ["O", 0.9875, 0.7794, 0.8874], ["O", 0.5139, 0.9222, 0.6717], ["O", 0.4572, 0.3934, 0.2949], ["La", 0.3539, 0.2372, 0.3417], ["Y", 0.6836, 0.3597, 0.8927], ["La", 0.1305, 0.701, 0.7583], ["La", 0.3643, 0.5447, 0.7212], ["Y", 0.386, 0.7378, 0.3019], ["O", 0.416, 0.4005, 0.5773], ["O", 0.5293, 0.6342, 0.6451], ["O", 0.1872, 0.3525, 0.4141], ["O", 0.506, 0.7987, 0.1619], ["O", 0.2645, 0.8171, 0.87], ["O", 0.6719, 0.3654, 0.4218], ["O", 0.619, 0.1721, 0.2385], ["O", 0.6733, 0.9937, 0.089], ["La", 0.0134, 0.7321, 0.1788], ["La", 0.177, 0.1966, 0.0683], ["La", 0.1376, 0.7672, 0.4852], ["Y", 0.3711, 0.7537, 0.011], ["O", 0.5208, 0.4298, 0.8237], ["O", 0.2601, 0.3774, 0.7789], ["O", 0.2399, 0.9015, 0.6398], ["O", 0.0216, 0.3157, 0.9824], ["O", 0.0377, 0.5321, 0.8008], ["O", 0.7686, 0.4933, 0.0005], ["La", 0.3905, 0.9774, 0.5257], ["La", 0.1363, 0.3896, 0.6077], ["O", 0.7703, 0.4625, 0.7635], ["La", 0.8547, 0.5601, 0.4133], ["O", 0.122, 0.1755, 0.2589], ["Y", 0.8772, 0.8539, 0.7425], ["Y", 0.107, 0.9233, 0.9509], ["O", 0.0131, 0.464, 0.2763], ["O", 0.1791, 0.8476, 0.1047], ["O", 0.0123, 0.5691, 0.0441], ["O", 0.0583, 0.9615, 0.4747]]}, "run_times": ["r²SCAN and HSE06 on the channel in our DFT code, 2 runs (3 to 12 atoms): 22 to 28 s each on 16 vCPUs (AMD EPYC, Intel Xeon).", "melt, quench and vibrations of the glass with PET-MAD, 6 runs (95 atoms): 1,310 to 1,797 s each on 4 vCPUs (AMD EPYC).", "r²SCAN relaxation of the glass in our DFT code, 6 runs (95 atoms): 314 to 618 s each on 16 vCPUs (AMD EPYC, Intel Xeon).", "levels of the glass in our DFT code, once with HSE06 and twice with dielectric-dependent PBE0, 6 runs (95 atoms): 247 to 301 s each on 16 vCPUs (AMD EPYC).", "melt and quench of the film with PET-MAD, 16 runs (117 atoms): 1,186 to 2,096 s each on 4 vCPUs (AMD EPYC).", "relaxation of the sheet on the film with PET-MAD and D3, 16 runs (153 atoms): 379 to 645 s each on 4 vCPUs (AMD EPYC).", "r²SCAN+rVV10 relaxation of the stack in our DFT code, 16 runs (153 atoms): 76 to 275 s each on 16 vCPUs (AMD EPYC, Intel Xeon)."]}